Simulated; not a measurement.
{"formula": "Hf3FeB7", "space_group": "Cmcm", "property": "magnetic ground state among collinear orders", "method": {"name": "r²SCAN", "program": "dft", "known_error": "On metals of V to Ni other than oxides and halides in our tests, it told rightly whether a magnet has a net moment or is an antiferromagnet in 82 of 96, made strong magnets' net moments 14% too large on average, and gave moments to 13 of 22 that have no magnetic order. Its competing phases and elements may have used any of our builds. Put on one zero, their energies agreed within 0.13 meV per atom in nine of ten, but about one magnetic run in fifty ended in another state."}, "notes": ["The moments are spins alone, and a site's is that within a sphere whose radius is about 0.4 of its atom's shortest bond.", "The values with spin–orbit coupling rest on a further run, with no atom moved and the spins started along c. All the others leave it out.", "r²SCAN puts the magnetic metals Cr, Fe and Co too low in energy beside many of their compounds, so one that has been made can seem unstable, most of all where that element is among its competing phases.", "Plain r²SCAN's moments in the antiferromagnetic metals that we tested were about right where the measured ones are large, but 1 to 2 μB too high where those are about 2 μB or less. Plain r²SCAN also gives moments, small or large, to many metals that have no magnetic order."], "caution": "Some of these results are doubtful; see the notes after them.", "values": {"magnetic_order": "antiferromagnetic", "kind_of_order_is_decided_in_this_method": true, "net_moment_μB_per_formula_unit": 0.0, "site_moments_μB": {"Fe": [1.18, -1.18]}, "with_spin_orbit": {"sizes_of_spin_moments_μB": {"Fe": 1.18}}, "without_it_on_the_same_k_points": {"sizes_of_spin_moments_μB": {"Fe": 1.18}}, "list_of_orders": [{"order": "the ground state's order (spins opposed in all of the Fe–Fe pairs at 3.25 Å, all at 4.68 Å and half at 7.51 Å)", "energy_meV_per_magnetic_atom": -4.9}, {"order": "spins opposed in none of the Fe–Fe pairs at 3.25 Å, none at 4.68 Å and all at 7.51 Å", "energy_meV_per_magnetic_atom": -0.7}, {"order": "parallel spins", "energy_meV_per_magnetic_atom": 0}, {"order": "spins opposed in half of the Fe–Fe pairs at 3.25 Å, none at 4.68 Å and 1/4 at 7.51 Å (0.7 μB on Fe)", "energy_meV_per_magnetic_atom": 14.8}]}, "structure": {"cell": {"a": 3.247, "b": 14.677, "c": 8.915}, "sites": [["Hf", "4c", 0, 0.2471, 0.25], ["Hf", "8f", 0, 0.1062, 0.5549], ["Fe", "4c", 0, 0.0488, 0.25], ["B", "4c", 0, 0.4419, 0.25], ["B", "8f", 0, 0.2735, 0.5331], ["B", "8f", 0, 0.3686, 0.6519], ["B", "8f", 0, 0.4835, 0.5938]], "relaxed_in": "r²SCAN", "starting_structure": "a calculated one from the Alexandria database"}, "ground_state": {"method": "r²SCAN", "program": "dft", "energy_above_hull_meV_per_atom": 83}, "notes_on_the_results": {"notes": ["By their coarse meshes of k-points, the list's energies can be several meV off.", "Spins are opposed in all of the Fe–Fe pairs at 3.25 Å and in all at 4.68 Å. The spins form alternating (112) layers, 2.6 Å apart.", "This is the lowest state found from 18 collinear starts. The list's distances and energies, per Fe, are from rougher runs with fewer k-points, on the structure relaxed from parallel spins. With the two compared states relaxed and with the full k-points, this state lies 5.9 meV per Fe below parallel spins. The list leaves out further states, from +20 up."]}}